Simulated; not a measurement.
{"formula": "MnRu5Ga4", "space_group": "P4/mmm", "property": "Mössbauer parameters", "of": {"nucleus": "99Ru"}, "method": {"name": "r²SCAN", "program": "dft", "known_error": "In our tests its isomer shifts missed 11 measured ones by 0.06 mm/s on average, of a range of 1.9."}, "notes": ["The parameters are for atoms at rest. Velocities are for the γ ray of 89.4 keV. The coupling is eQVzz, for the excited level's tabulated quadrupole moment Q of +231 mb (Stone, IAEA, INDC(NDS)-0833, 2021). A site's number counts its element's sites in the structure's order.", "The hyperfine field rests on the calculated magnetic order, leaves out its orbital and dipolar parts, which can be as large, and isn't given as a value. In our tests on two oxides, with parallel spins, it was 0.9 and 2.9 times the measured one.", "The isomer shift is against Ru metal, from the density at the nucleus by a straight line that is fitted to the measured shifts of 11 sites. Four of those are complex ions, which we calculated in salts of our own choice. We haven't compared this nucleus's calculated couplings with measured ones.", "The gradients are those of the magnetic state, whose order, uneven filling of the orbitals or slight distortion can give a site a gradient or an asymmetry that the structure's symmetry forbids.", "The remaining notes are on the crystal's structure and ground state.", "r²SCAN can give a metal moments that are too large, or that the real one lacks, and can choose the wrong order."], "caution": "Some of these results are doubtful; see the notes after them.", "values": {"sites": {"Ru1": {"isomer_shift_mm_per_s": -0.58, "quadrupole_coupling_mm_per_s": null, "contact_hyperfine_field_T": null}, "Ru2": {"isomer_shift_mm_per_s": -0.32, "quadrupole_coupling_mm_per_s": -0.18, "Vzz_1e21_V_per_m2": -2.29, "asymmetry": 0, "Vzz_axis": "along c", "contact_hyperfine_field_T": null}, "Ru3": {"isomer_shift_mm_per_s": -0.58, "quadrupole_coupling_mm_per_s": 0.02, "contact_hyperfine_field_T": null}}, "mean_isomer_shift_mm_per_s": -0.48}, "structure": {"cell": {"a": 2.998, "c": 14.951}, "sites": [["Mn", "1a", 0, 0, 0], ["Ru", "1d", 0.5, 0.5, 0.5], ["Ru", "2h", 0.5, 0.5, 0.0986], ["Ru", "2h", 0.5, 0.5, 0.2983], ["Ga", "2g", 0, 0, 0.2004], ["Ga", "2g", 0, 0, 0.3997]], "relaxed_in": "r²SCAN", "starting_structure": "a calculated one from the Alexandria database"}, "ground_state": {"method": "r²SCAN", "program": "dft", "energy_above_hull_meV_per_atom": 30, "magnetic_order": "antiferromagnetic", "kind_of_order_is_decided_in_this_method": false}, "notes_on_the_results": {"notes": ["At Ru1 the quadrupole coupling comes out as 0.03 mm/s in size. That isn't given as a value, since a coarser mesh of k-points changes it by 0.04 mm/s.", "At Ru1 the calculation gives a contact hyperfine field of zero.", "At Ru2 the calculation gives a contact hyperfine field of size 15.2 T.", "At Ru3, a coarser mesh of k-points changes the quadrupole coupling by 0.02 mm/s.", "So its gradient, in 10²¹ V/m², isn't given as a value: Vzz = +0.30 along c and η = 0.", "At Ru3 the calculation gives a contact hyperfine field of size 2.0 T.", "By Löwdin's projections, Ru2's d orbitals hold 7.45 electrons, and dxy + dx²−y² − (dxz + dyz)/2 − dz² is −0.03, with z along the axis of Vzz; Ru3's d orbitals hold 7.53 electrons, and dxy + dx²−y² − (dxz + dyz)/2 − dz² is +0.01, with z along the axis of Vzz. These counts move charge from anions to cations, so they compare only between sites with like neighbours, and to about 0.03 electron. A positive imbalance makes Vzz more positive, but uneven p orbitals, which aren't counted, often outweigh it.", "The remaining notes are on the crystal's structure and ground state.", "The magnetic order is undecided, since the lowest states are too close to rank with confidence."]}, "run_times": {"this_property": ["r²SCAN single point with electric field gradients, 2 runs (20 atoms, spin-polarised): 81 s (324 k-points) and 2.2 min (900 k-points) on 16 vCPUs (AMD EPYC).", "r²SCAN single point (20 atoms, 576 k-points, spin-polarised): 1.8 min on 16 vCPUs (AMD EPYC).", "Together these used 84 vCPU-minutes."]}}